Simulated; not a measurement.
{"formula": "Ba4SbI3", "space_group": "P2/c", "property": "electric field gradients and quadrupole couplings", "method": {"name": "r²SCAN+rVV10", "program": "dft", "known_error": "In our tests on 74 crystals, 83 quadrupole couplings of various elements lay typically 10% from the measured ones, and within 25% four times in five, though small ones can be far off."}, "notes": ["The gradients are for atoms at rest. Vzz is the tensor's principal value of largest size. A coupling is the size of eQVzz/h, for the isotope's tabulated quadrupole moment Q (Stone, IAEA, INDC(NDS)-0833, 2021). A site's number counts its element's sites in the structure's order.", "Spin–orbit coupling is left out, which can move the gradients at and beside Sb and I. In our tests it moved some heavy elements' by next to nothing, and Bi's in Bi₂Se₃ by over half."], "caution": "Some of these results are doubtful; see the notes after them.", "structure": {"cell": {"a": 8.541, "b": 9.876, "c": 8.6, "beta": 109.47}, "sites": [["Ba", "4g", 0.2333, 0.1157, 0], ["Ba", "4g", 0.2407, 0.3698, 0.491], ["Sb", "2e", 0, 0.1299, 0.25], ["I", "2e", 0, 0.6263, 0.25], ["I", "2f", 0.5, 0.375, 0.25], ["I", "2f", 0.5, 0.8715, 0.25]], "relaxed_in": "r²SCAN+rVV10", "starting_structure": "a calculated one from the Alexandria database"}, "values": {"sites": {"Ba1": {"Vzz_1e21_V_per_m2": 6.12, "asymmetry": 0.65, "isotope": "137Ba", "quadrupole_coupling_size_MHz": 34.9, "highest_NQR_line_MHz": 18.6}, "Ba2": {"Vzz_1e21_V_per_m2": -6.44, "asymmetry": 0.09, "isotope": "137Ba", "quadrupole_coupling_size_MHz": 36.8, "highest_NQR_line_MHz": 18.4}, "Sb": {"Vzz_1e21_V_per_m2": -2.01, "asymmetry": 0.49, "isotope": "121Sb", "quadrupole_coupling_size_MHz": 26.4, "highest_NQR_line_MHz": 7.59}, "I1": {"Vzz_1e21_V_per_m2": 2.71, "asymmetry": 0.86, "Vzz_axis": "at 62° to its shortest bond (to Ba)", "isotope": "127I", "quadrupole_coupling_size_MHz": 45.0, "highest_NQR_line_MHz": 12.2}, "I2": {"Vzz_1e21_V_per_m2": 1.93, "asymmetry": 0.99, "isotope": "127I", "quadrupole_coupling_size_MHz": 32.2, "highest_NQR_line_MHz": 8.52}, "I3": {"Vzz_1e21_V_per_m2": -2.6, "asymmetry": 0.33, "Vzz_axis": "at 50° to its shortest bond (to Ba)", "isotope": "127I", "quadrupole_coupling_size_MHz": 43.2, "highest_NQR_line_MHz": 12.7}}}, "ground_state": {"method": "r²SCAN+rVV10", "program": "dft", "energy_above_hull_meV_per_atom": 3, "magnetic_order": "none"}, "notes_on_the_results": {"notes": ["By Löwdin's projections, I1's p orbital along the axis of Vzz holds 1.74 electrons, and the two across it 1.73 each on average; I2's p orbital along the axis of Vzz holds 1.75 electrons, and the two across it 1.75 each on average; I3's p orbital along the axis of Vzz holds 1.74 electrons, and the two across it 1.75 each on average. These counts move charge from anions to cations, so they compare only between sites with like neighbours, and to about 0.03 electron. In our tests an imbalance of under 0.2 electron followed the gradient poorly.", "At Ba1, Ba2 and Sb, a coarser mesh of k-points may change the gradient by up to a quarter, or by 0.04 × 10²¹ V/m² where it is small.", "Where the asymmetry is near 1, Vzz's sign and axis say little."]}, "run_times": {"this_property": ["r²SCAN+rVV10 single point with electric field gradients, 2 runs (16 atoms): 31 s (300 k-points) and 33 s (128 k-points) on 16 vCPUs.", "r²SCAN+rVV10 single point (16 atoms, 128 k-points): 56 s on 16 vCPUs (Intel Xeon).", "Together these used 32 vCPU-minutes."]}}